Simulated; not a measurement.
{"formula": "YTh4S5", "space_group": "I4/m", "property": "relaxed structure and formation energy", "method": {"name": "r²SCAN", "program": "our DFT code", "known_error": "On compounds other than oxides and halides in our tests, it missed measured formation enthalpies by 0.06 eV per atom and volumes by 1.6% on average. Its competing phases and elements may have used any of our builds. Put on one zero, their energies agreed within 0.13 meV per atom in nine of ten, but about one magnetic run in fifty ended in another state."}, "notes": ["A learned potential took the relaxation's first steps, and DFT finished it. No distortion of lower symmetry was looked for, except any that an order of spins or orbitals brings, so the crystal may be unstable against one.", "The values with spin–orbit coupling rest on a further run, with no atom moved. All the others leave it out. In our tests on ThN and ThTe, the coupling raised the formation energy by 0.01 eV per atom in our DFT code, but by 0.06 and 0.03 in VASP.", "The hull is built from a list of measured and predicted phases of these elements, in the same method. Most of those were relaxed by a learned potential and then loosely by DFT, which in a few left the potential's cell as it was.", "In our tests the cohesive energies of 22 transition metals missed by 0.4 eV per atom on average, and a compound carries its elements' errors in proportion.", "In our tests the cohesive energies of Th to Cm missed by up to 1 eV per atom.", "The states at the Fermi level are averaged over about 0.1 eV.", "A label such as S1 counts that element's sites, in the structure's order.", "The formation energy is relative to hcp Y (ferromagnetic in r²SCAN, unlike the real metal; the moments lower that metal by about 40 meV per Y atom), fcc Th and orthorhombic S₈.", "Our list of phases has no other structure of this formula, so none was compared.", "Thorium has no stable isotope, so this crystal is radioactive."], "structure": {"cell": {"a": 8.993, "c": 5.689}, "sites": [["Y", "2a", 0, 0, 0], ["Th", "8h", 0.1952, 0.4032, 0], ["S", "2b", 0, 0, 0.5], ["S", "8h", 0.101, 0.71, 0]], "relaxed_in": "r²SCAN", "before_relaxation": {"source": "a calculated one from the Alexandria database", "space_group": "I4/m", "cell": {"a": 8.99, "c": 5.688}, "sites": [["Y", "2a", 0, 0, 0], ["Th", "8h", 0.1972, 0.402, 0], ["S", "2b", 0, 0, 0.5], ["S", "8h", 0.1001, 0.708, 0]]}}, "values": {"formation_energy_eV_per_atom": -2.072, "energy_above_hull_meV_per_atom": 14, "cohesive_energy_eV_per_atom": 6.34, "band_gap_eV": 0.0, "states_at_fermi_level_per_eV_per_atom": 0.55, "unenhanced_sommerfeld_coefficient_mJ_per_K2_per_mol_of_atoms": 1.29, "density_g_per_cm3": 8.5, "volume_Å3_per_atom": 23.01, "magnetic_order": "none", "formation_energy_with_spin_orbit_eV_per_atom": -2.059, "band_gap_with_spin_orbit_eV": 0.0, "states_at_fermi_level_with_spin_orbit_per_eV_per_atom": 0.55, "dimensions_of_bonding": 3, "is_polar": false, "nearest_neighbours_Å": {"Y–S": 2.76, "Th–S": 2.85}, "neighbours": {"Y": "6 S (4 at 2.76 and 2 at 2.84 Å) [YS₆ octahedron]", "Th": "6 S (4 at 2.85, 1 at 2.88 and 1 at 2.89 Å) and 9 Th at 3.92 to 4.08 Å [ThS₆ octahedron, angles 87 to 94°]", "S1": "2 Y at 2.84 Å and 4 Th at 2.88 Å", "S2": "1 Y at 2.76 Å and 5 Th (4 at 2.85 and 1 at 2.89 Å)"}, "lowest_mixture_of_other_formulas": [{"formula": "ThS", "space_group": "Fm-3m", "share_of_atoms": 0.8, "formation_energy_eV_per_atom": -2.041, "structure_is_from": "the Materials Project"}, {"formula": "YS", "space_group": "Fm-3m", "share_of_atoms": 0.2, "formation_energy_eV_per_atom": -2.264, "structure_is_from": "the Materials Project"}], "energy_above_that_mixture_meV_per_atom": 14}, "notes_on_the_results": {"notes": ["Through its 6 S, Y shares edges with 12 Th, and corners with 2 Y (Y–S–Y 180°) and 4 Th. Through its 6 S, Th shares edges with 3 Y and 9 Th, and corners with 1 Y and 5 Th (Th–S–Th 174 to 180°).", "No lower state came from starting with parallel or opposed spins."]}, "run_times": {"relaxation_and_ground_state": ["The learned potential PET-MAD, first guess at the structure, which DFT may not use (10 atoms): 12 s on 4 vCPUs (Intel Xeon).", "Our DFT code, r²SCAN single point, 7 runs (10 atoms): from 12 s (160 k-points, light settings) to 27 s (384 k-points) on 4 vCPUs (Intel Xeon), summing to 2.3 min.", "Our DFT code, r²SCAN single point, 6 runs (spin-polarised, light settings): from 5 s (10 atoms, 160 k-points) to 37 s (20 atoms, 80 k-points) on 16 vCPUs, summing to 2.2 min.", "Our DFT code, r²SCAN relaxation (10 atoms, 160 k-points, 4 steps): 8 s on 16 vCPUs (Intel Xeon).", "Our DFT code, r²SCAN single point with band energies (10 atoms, 180 k-points, bands at 191 k-points): 7 s on 16 vCPUs (AMD EPYC).", "Our DFT code, r²SCAN single point with density of states (10 atoms, 5×5×5 k-mesh, 10×10×10 k-mesh for the density of states): 9 s on 16 vCPUs (Intel Xeon).", "Our DFT code, r²SCAN+SOC single point with density of states (10 atoms, 5×5×5 k-mesh, 10×10×10 k-mesh for the density of states): 30 s on 16 vCPUs (Intel Xeon).", "Together these used 60 vCPU-minutes."]}}